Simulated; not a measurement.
{"formula": "YSi3N5", "space_group": "P2_12_12_1", "property": "point defect", "of": {"defect": "Mg on Y's site"}, "method": {"name": "HSE06 supercell at one k-point, with the atoms held where r²SCAN left them after a search in PBEsol, and corrected for its size", "program": "VASP 6.6.1, with our DFT code for the band gap and the permittivities, and pydefect 0.10.1 for the correction", "known_error": "Only two deep acceptors' levels were checked, which were 0.06 and 0.13 eV deeper than measured; it binds localised holes less deeply than our study in r²SCAN, by up to 2 eV in the widest gaps."}, "notes": ["Charges from +1 to −1 were calculated, in a supercell of 72 atoms whose images lie 9.1 Å apart. There, at one mean-value k-point, away from Γ, VASP relaxed ten defect structures with PBEsol, and then, with r²SCAN, the best at each charge that the defect held. A relaxation stops, often at its first step in the second functional, once it is predicted to gain under 4 meV more in the first or 8 meV in the second, and that gain is counted. One that runs out of steps may have up to 50 meV left. The size correction (after Kumagai and Oba) uses a static permittivity of 12.4 to 17.3 by axis.", "Only the nearest neighbours are listed, so longer bonds may be left out.", "The remaining notes are on the crystal's structure and ground state.", "The gap in r²SCAN is typically 20 to 30% too narrow, by our tests."], "caution": "Some of these results are doubtful; see the notes after them.", "values": {"host_band_gap_eV": 5.14, "stable_charges": [0, -1], "further_charges_may_be_stable": true, "transition_levels": [{"charges": "0/-1", "above_valence_band_eV": 1.01, "below_conduction_band_eV": 4.14}]}, "structure": {"cell": {"a": 4.715, "b": 7.74, "c": 11.158}, "sites": [["Y", "4a", 0.0034, 0.0536, 0.3201], ["Si", "4a", 0.0039, 0.7914, 0.5824], ["Si", "4a", 0.0318, 0.6626, 0.8354], ["Si", "4a", 0.0412, 0.9634, 0.0399], ["N", "4a", 0.0782, 0.8431, 0.9163], ["N", "4a", 0.1812, 0.8819, 0.1693], ["N", "4a", 0.183, 0.7045, 0.6994], ["N", "4a", 0.2048, 0.4782, 0.9002], ["N", "4a", 0.2275, 0.1452, 0.9839]], "relaxed_in": "r²SCAN", "starting_structure": "a guess, made by putting other elements into another crystal's structure, and relaxing or resizing it with learned potentials"}, "ground_state": {"method": "r²SCAN", "program": "our DFT code", "energy_above_hull_meV_per_atom": 31, "magnetic_order": "none"}, "notes_on_the_results": {"notes": ["VASP then ran HSE06 on three of the defect's structures and on the perfect cell, with the atoms held. Those are the states that were stable in r²SCAN or might become so, and the hybrid hasn't tested any other charge. The valence-band top is the perfect cell's highest level, moved by r²SCAN's step from its k-point to the true top, and the gap of 5.1 eV is HSE06's by our DFT code.", "As the Fermi level rises through the gap, the defect's charge goes from 0 to −1. (0/−1) lies 1.01 eV above the valence-band top and 4.14 eV below the conduction-band bottom. No positive state was found to be stable in the gap (but no starting structure put a second hole into the first one's distortion).", "Counting from the valence-band top, the study from r²SCAN's energies, in the same gap, has (0/−1) at 1.27 eV. That study's energy at a charge of 0 isn't plain r²SCAN's, whose self-interaction tends to spread a carrier. The trapped hole's energy is taken from its orbital, as calculated in the same structure without that carrier.", "At a charge of −1, it has 4 N at 2.04 to 2.32 Å, where Y had 6 N at 2.30 to 2.74 Å (of which 2 N are now 3.24 to 3.42 Å away), and lies 0.7 Å off the site. At a charge of 0, with one unpaired electron and 66% of the atoms' spin on one N, it has 4 N at 2.04 to 2.24 Å, where Y had 6 N at 2.30 to 2.74 Å (of which 2 N are now 3.45 Å away), and lies 0.7 Å off the site.", "With self-interaction taken out, the study in r²SCAN traps a hole 1.27 eV from the valence-band top, at a charge of 0. Methods can differ by half an eV or more on such a carrier, even on one structure.", "HSE06 often makes so wide a gap too narrow, by a few tenths of an eV or, in the widest, by over 2 eV, so levels may lie further from one edge or both than is given, and one just inside the true gap may be missed."]}, "run_times": {"this_property": ["Our DFT code, r²SCAN single point (36 atoms, 30 k-points): 22 s on 4 vCPUs (AMD EPYC).", "Our DFT code, HSE06 single point with band energies (36 atoms, 18 k-points, bands at 6 k-points): 3.4 min on 16 vCPUs (AMD EPYC).", "Our DFT code, r²SCAN single point with band energies (36 atoms, 72 k-points, bands at 4 k-points): 16 s on 16 vCPUs (AMD EPYC).", "Our DFT code, r²SCAN DFPT Γ-point phonons, permittivity and Born charges with their ground state (36 atoms, 30 k-points, further k-points of its own for the field's response): 2.4 min on 16 vCPUs (AMD EPYC).", "pydefect, finite-size charge corrections, 17 runs: 2 to 3 s each on 4 vCPUs, summing to 37 s.", "Its runs, timed or not, include those on the perfect crystal, and the semilocal search for the defect's structures."]}}